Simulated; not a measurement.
{"formula": "Ca3ScMg4", "space_group": "P4/mmm", "property": "electric field gradients and quadrupole couplings", "method": {"name": "r²SCAN", "program": "dft", "known_error": "In our tests on 74 crystals, none a known magnet or with a U, 83 quadrupole couplings lay typically 10% from the measured ones, but small ones can be far off, and in four salts with nearly degenerate d orbitals Fe's Mössbauer splittings were mostly 1.6 to 3 times too large."}, "notes": ["The gradients are for atoms at rest. Vzz is the tensor's principal value of largest size. A coupling is the size of eQVzz/h, for the isotope's tabulated quadrupole moment Q (Stone, IAEA, INDC(NDS)-0833, 2021). A site's number counts its element's sites in the structure's order.", "The gradients are those of the magnetic state, whose order, uneven filling of the orbitals or slight distortion can give a site a gradient or an asymmetry that the structure's symmetry forbids. Where it makes a site's atoms differ, the largest is given. An NQR line leaves out the hyperfine field of that order, which would split it."], "caution": "Some of these results are doubtful; see the notes after them.", "values": {"sites": {"Ca1": {"Vzz_1e21_V_per_m2": -0.07, "asymmetry": 0.0, "isotope": "43Ca", "quadrupole_coupling_size_MHz": 0.067, "highest_NQR_line_MHz": 0.014}, "Ca2": {"Vzz_1e21_V_per_m2": -0.66, "asymmetry": 0.0, "isotope": "43Ca", "quadrupole_coupling_size_MHz": 0.655, "highest_NQR_line_MHz": 0.14}, "Sc": {"Vzz_1e21_V_per_m2": 1.8, "asymmetry": 0.0, "Vzz_axis": "along c", "isotope": "45Sc", "quadrupole_coupling_size_MHz": 9.55, "highest_NQR_line_MHz": 2.05}, "Mg1": {"Vzz_1e21_V_per_m2": -0.19, "asymmetry": 0.0, "isotope": "25Mg", "quadrupole_coupling_size_MHz": 0.928, "highest_NQR_line_MHz": 0.278}, "Mg2": {"Vzz_1e21_V_per_m2": 0.11, "asymmetry": 0.0, "isotope": "25Mg", "quadrupole_coupling_size_MHz": 0.535, "highest_NQR_line_MHz": 0.161}}}, "structure": {"cell": {"a": 3.803, "c": 16.088}, "sites": [["Ca", "1a", 0, 0, 0], ["Ca", "2g", 0, 0, 0.2647], ["Sc", "1b", 0, 0, 0.5], ["Mg", "2h", 0.5, 0.5, 0.1316], ["Mg", "2h", 0.5, 0.5, 0.397]], "relaxed_in": "r²SCAN", "starting_structure": "a calculated one from the Alexandria database"}, "ground_state": {"method": "r²SCAN", "program": "dft", "energy_above_hull_meV_per_atom": 44, "magnetic_order": "ferromagnetic", "kind_of_order_is_decided_in_this_method": false}, "notes_on_the_results": {"notes": ["At Ca1, Ca2, Mg1 and Mg2, a coarser mesh of k-points may change the gradient by up to a quarter, or by 0.04 × 10²¹ V/m² where it is small.", "The remaining notes are on the crystal's structure and ground state.", "The magnetic order is undecided, since the lowest states are too close to rank with confidence. DFT often gives a metal weak moments that the real one lacks, so this one's may not be real."]}, "run_times": {"this_property": ["r²SCAN single point with electric field gradients, 2 runs (8 atoms, spin-polarised): 25 s (864 k-points) and 43 s (1,734 k-points) on 16 vCPUs (AMD EPYC)."]}}